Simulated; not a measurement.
{"formula": "B4C", "space_group": "Cm", "property": "the gap in a hybrid made for molecules, with unscreened exchange at long range", "method": {"name": "a long-range corrected hybrid, starting from the crystal as relaxed in r²SCAN", "program": "dft", "settings": {"hybrid": "CAM-B3LYP"}, "run_in": "CAM-B3LYP", "as_run": ["The DFT code calculated the crystal as relaxed in r²SCAN, with no atom moved, in CAM-B3LYP, which has 19% exact exchange at short range and 65% at long range, with parameters fitted to molecules."], "in_general": "CAM-B3LYP (Yanai et al., 2004) and LC-ωPBE (Vydrov and Scuseria, 2006) lack a crystal's screening. Spin–orbit coupling and zero-point motion are left out. Allowing for those, in our tests CAM-B3LYP's gaps were 1 to 3 eV too wide in semiconductors and main-group oxides, and LC-ωPBE's 4 to 5, reaching 5 and 7 with partly filled d shells. CAM-B3LYP was within about 1 eV in alkali halides and alkaline-earth fluorides. The DFT code gives the levels and the moments. Our own scripts find the band edges, taking levels between the k-mesh's points from a like hybrid of shorter range.", "caveats": ["Real boron carbide has mostly B₁₁C icosahedra and C–B–C chains, and is rhombohedral because the C takes different places in different icosahedra. In this ordered monoclinic model it always takes the same."]}, "notes": ["The DFT code calculated the crystal as relaxed in r²SCAN, with no atom moved, in CAM-B3LYP, which has 19% exact exchange at short range and 65% at long range, with parameters fitted to molecules."], "structure": {"cell": {"a": 8.753, "b": 5.594, "c": 5.045, "beta": 118.8}, "sites": [["B", "2a", 0, 0, 0], ["B", "2a", 0.1852, 0, 0.6568], ["B", "2a", 0.3834, 0, 0.6312], ["B", "2a", 0.6939, 0, 0.8083], ["B", "4b", 0.0249, 0.1625, 0.324], ["B", "4b", 0.1327, 0.2568, 0.1185], ["B", "4b", 0.2509, 0.2543, 0.5141], ["B", "4b", 0.3566, 0.161, 0.304], ["C", "2a", 0.1965, 0, 0.9944], ["C", "2a", 0.5729, 0, 0.9232], ["C", "2a", 0.8177, 0, 0.701]], "relaxed_in": "r²SCAN", "starting_structure": "a calculated one from the Materials Project"}, "values": {"band_gap_by_CAM-B3LYP_in_eV": 6.69}, "notes_on_the_results": {"notes": ["Band gap (CAM-B3LYP): 6.69 eV, indirect, from the zone-boundary point k = (1, 0, 0) to the zone-boundary point k = (0, 0, 0.5). The least direct gap is 7.06 eV, at the zone-boundary point k = (1, 0, 0). r²SCAN's own gap is 3.22 eV, and its least direct gap is 3.48 eV. Here k is in the reciprocal axes of the conventional cell."]}, "run_times": {"this_calculation": ["CAM-B3LYP single point (15 atoms, 60 k-points): 40 s on 16 vCPUs (Intel Xeon).", "The DFT code, double-range-separated hybrid single point with band energies (15 atoms, 60 k-points, bands at 4 k-points): 67 s on 16 vCPUs (Intel Xeon).", "Together these used 29 vCPU-minutes."]}}